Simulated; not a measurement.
{"series": "an adatom's exchange into the top layer, as the crystal changes (dopant: Ga; face: (001)-2×1; cover: none; strain: that of growth on Si)", "what_changes": "the crystal", "about": "These values are gathered from the members' own records, and the series may have further members that aren't given here. A pair of members is compared in the methods that have both. The methods disagree on it if two put it in opposite orders, each by more than any stated margin, and it's otherwise too close to tell if one is within that margin. Signs are counted likewise. A percentage is null where the mean size is within the margin. Agreement between methods doesn't show that they're right.", "quantities": [{"quantity": "the barrier from the lowest earlier minimum on the surface to the saddle, in eV", "methods_and_checks": ["Plane-wave PAW DFT on slabs in the DFT code, with no zero-point terms. A learned potential proposed the structures, r²SCAN+rVV10 converged them, and any other method is a single point on those. This sort of step hasn't been checked against measurements. Where 17 of our saddles' energies from the gas were set against experiments, mostly for small molecules on silicon and metals, r²SCAN+rVV10 was off by 0.38 eV on average (70% of their mean size), and too low in 16. On the same structures the error was 0.30 eV (55%) in rev-vdW-DF2, 0.28 eV (51%) in RPBE. RPBE has no dispersion term, so can put a state that dispersion binds, as it does a large adsorbed molecule, far too high. The methods' agreement is therefore also counted without it."], "members": [{"member": "Si", "note": "Its own record lists a doubt. In one of its states a bare dimer is flat, and the methods disagree on what that costs. ", "r²SCAN+rVV10": 1.35, "HSE06-D3(BJ)": 1.3, "rev-vdW-DF2": 1.38, "RPBE": 1.53}, {"member": "Si₀.₅Ge₀.₅", "note": "Its own record lists a doubt. ", "r²SCAN+rVV10": 1.54, "HSE06-D3(BJ)": 1.55, "rev-vdW-DF2": 1.34, "RPBE": 1.48}, {"member": "Si₀.₇₅Ge₀.₂₅", "note": "Its own record lists a doubt. In one of its states a bare dimer is flat, and the methods disagree on what that costs. ", "r²SCAN+rVV10": 1.45, "HSE06-D3(BJ)": 1.41, "rev-vdW-DF2": 1.39, "RPBE": 1.5}], "agreement": {"margin": 0.03, "all methods but RPBE": {"on_each_member's_sign": {"agree": 3, "disagree": 0}, "on_each_pair's_order": {"agree": 0, "disagree": 2, "too_close_to_tell": 1}}, "all methods": {"on_each_member's_sign": {"agree": 3, "disagree": 0}, "on_each_pair's_order": {"agree": 0, "disagree": 2, "too_close_to_tell": 1}}, "HSE06-D3(BJ) against r²SCAN+rVV10": {"on_each_member's_sign": {"agree": 3, "disagree": 0}, "on_each_pair's_order": {"agree": 3, "disagree": 0}, "mean_difference": -0.0267, "mean_absolute_difference_as_percent_of_the_mean_size": 2.3, "mean_absolute_difference_in_changes_between_members_as_percent_of_their_mean_size": 31.6}, "rev-vdW-DF2 against r²SCAN+rVV10": {"on_each_member's_sign": {"agree": 3, "disagree": 0}, "on_each_pair's_order": {"agree": 0, "disagree": 2, "too_close_to_tell": 1}, "mean_difference": -0.0767, "mean_absolute_difference_as_percent_of_the_mean_size": 6.7, "mean_absolute_difference_in_changes_between_members_as_percent_of_their_mean_size": 121.1}, "RPBE against r²SCAN+rVV10": {"on_each_member's_sign": {"agree": 3, "disagree": 0}, "on_each_pair's_order": {"agree": 0, "disagree": 1, "too_close_to_tell": 2}, "mean_difference": 0.0567, "mean_absolute_difference_as_percent_of_the_mean_size": 6.7, "mean_absolute_difference_in_changes_between_members_as_percent_of_their_mean_size": 126.3}}}, {"quantity": "the largest rise on the whole way from the reactants to the products, any desorption included, in eV", "methods_and_checks": ["Plane-wave PAW DFT on slabs in the DFT code, with no zero-point terms. A learned potential proposed the structures, r²SCAN+rVV10 converged them, and any other method is a single point on those. This sort of step hasn't been checked against measurements. Where 17 of our saddles' energies from the gas were set against experiments, mostly for small molecules on silicon and metals, r²SCAN+rVV10 was off by 0.38 eV on average (70% of their mean size), and too low in 16. On the same structures the error was 0.30 eV (55%) in rev-vdW-DF2, 0.28 eV (51%) in RPBE. RPBE has no dispersion term, so can put a state that dispersion binds, as it does a large adsorbed molecule, far too high. The methods' agreement is therefore also counted without it."], "members": [{"member": "Si", "note": "Its own record lists a doubt. In one of its states a bare dimer is flat, and the methods disagree on what that costs. ", "r²SCAN+rVV10": 1.35, "HSE06-D3(BJ)": 1.3, "rev-vdW-DF2": 1.38, "RPBE": 1.53}, {"member": "Si₀.₅Ge₀.₅", "note": "Its own record lists a doubt. ", "r²SCAN+rVV10": 1.54, "HSE06-D3(BJ)": 1.55, "rev-vdW-DF2": 1.34, "RPBE": 1.48}, {"member": "Si₀.₇₅Ge₀.₂₅", "note": "Its own record lists a doubt. In one of its states a bare dimer is flat, and the methods disagree on what that costs. ", "r²SCAN+rVV10": 1.45, "HSE06-D3(BJ)": 1.41, "rev-vdW-DF2": 1.39, "RPBE": 1.5}], "agreement": {"margin": 0.03, "all methods but RPBE": {"on_each_member's_sign": {"agree": 3, "disagree": 0}, "on_each_pair's_order": {"agree": 0, "disagree": 2, "too_close_to_tell": 1}}, "all methods": {"on_each_member's_sign": {"agree": 3, "disagree": 0}, "on_each_pair's_order": {"agree": 0, "disagree": 2, "too_close_to_tell": 1}}, "HSE06-D3(BJ) against r²SCAN+rVV10": {"on_each_member's_sign": {"agree": 3, "disagree": 0}, "on_each_pair's_order": {"agree": 3, "disagree": 0}, "mean_difference": -0.0267, "mean_absolute_difference_as_percent_of_the_mean_size": 2.3, "mean_absolute_difference_in_changes_between_members_as_percent_of_their_mean_size": 31.6}, "rev-vdW-DF2 against r²SCAN+rVV10": {"on_each_member's_sign": {"agree": 3, "disagree": 0}, "on_each_pair's_order": {"agree": 0, "disagree": 2, "too_close_to_tell": 1}, "mean_difference": -0.0767, "mean_absolute_difference_as_percent_of_the_mean_size": 6.7, "mean_absolute_difference_in_changes_between_members_as_percent_of_their_mean_size": 121.1}, "RPBE against r²SCAN+rVV10": {"on_each_member's_sign": {"agree": 3, "disagree": 0}, "on_each_pair's_order": {"agree": 0, "disagree": 1, "too_close_to_tell": 2}, "mean_difference": 0.0567, "mean_absolute_difference_as_percent_of_the_mean_size": 6.7, "mean_absolute_difference_in_changes_between_members_as_percent_of_their_mean_size": 126.3}}}, {"quantity": "the reaction energy, in eV", "methods_and_checks": ["Plane-wave PAW DFT on slabs in the DFT code, with no zero-point terms. A learned potential proposed the structures, r²SCAN+rVV10 converged them, and any other method is a single point on those. This sort of step hasn't been checked against measurements. Where 17 of our saddles' energies from the gas were set against experiments, mostly for small molecules on silicon and metals, r²SCAN+rVV10 was off by 0.38 eV on average (70% of their mean size), and too low in 16. On the same structures the error was 0.30 eV (55%) in rev-vdW-DF2, 0.28 eV (51%) in RPBE. RPBE has no dispersion term, so can put a state that dispersion binds, as it does a large adsorbed molecule, far too high. The methods' agreement is therefore also counted without it."], "members": [{"member": "Si", "note": "Its own record lists a doubt. In one of its states a bare dimer is flat, and the methods disagree on what that costs. ", "r²SCAN+rVV10": 0.05, "HSE06-D3(BJ)": 0.11, "rev-vdW-DF2": 0.25, "RPBE": 0.31}, {"member": "Si₀.₅Ge₀.₅", "note": "Its own record lists a doubt. ", "r²SCAN+rVV10": 0.57, "HSE06-D3(BJ)": 0.59, "rev-vdW-DF2": 0.67, "RPBE": 0.72}, {"member": "Si₀.₇₅Ge₀.₂₅", "note": "Its own record lists a doubt. In one of its states a bare dimer is flat, and the methods disagree on what that costs. ", "r²SCAN+rVV10": 0.09, "HSE06-D3(BJ)": 0.13, "rev-vdW-DF2": 0.27, "RPBE": 0.31}], "agreement": {"margin": 0.03, "all methods but RPBE": {"on_each_member's_sign": {"agree": 3, "disagree": 0}, "on_each_pair's_order": {"agree": 2, "disagree": 0, "too_close_to_tell": 1}}, "all methods": {"on_each_member's_sign": {"agree": 3, "disagree": 0}, "on_each_pair's_order": {"agree": 2, "disagree": 0, "too_close_to_tell": 1}}, "HSE06-D3(BJ) against r²SCAN+rVV10": {"on_each_member's_sign": {"agree": 3, "disagree": 0}, "on_each_pair's_order": {"agree": 2, "disagree": 0, "too_close_to_tell": 1}, "mean_difference": 0.04, "mean_absolute_difference_as_percent_of_the_mean_size": 16.9, "mean_absolute_difference_in_changes_between_members_as_percent_of_their_mean_size": 7.7}, "rev-vdW-DF2 against r²SCAN+rVV10": {"on_each_member's_sign": {"agree": 3, "disagree": 0}, "on_each_pair's_order": {"agree": 2, "disagree": 0, "too_close_to_tell": 1}, "mean_difference": 0.16, "mean_absolute_difference_as_percent_of_the_mean_size": 67.6, "mean_absolute_difference_in_changes_between_members_as_percent_of_their_mean_size": 19.2}, "RPBE against r²SCAN+rVV10": {"on_each_member's_sign": {"agree": 3, "disagree": 0}, "on_each_pair's_order": {"agree": 2, "disagree": 0, "too_close_to_tell": 1}, "mean_difference": 0.21, "mean_absolute_difference_as_percent_of_the_mean_size": 88.7, "mean_absolute_difference_in_changes_between_members_as_percent_of_their_mean_size": 21.2}}}]}